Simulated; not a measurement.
{"material": "amorphous Hf₀.₉Ti₀.₁O₂ on SiGe₃", "family": "amorphous insulators on silicon, germanium and other cubic channels", "design": {"channel": "SiGe3", "host": "Hf", "guest": "Ti", "share": 0.1, "nitrogen": 0}, "what": "one cell of amorphous Hf₀.₉Ti₀.₁O₂", "formula": "Hf30Ti3O66", "method": "Quenched from the melt with the learned potential PET-MAD, which also gave the vibrations, and relaxed with its cell in r²SCAN (our DFT code). The gap with vibrations is from one snapshot, so its difference from the gap at rest is noisy. A gap is at Γ. It passes over one filled level for every 20 anions, and up to as many empty ones that are spread over fewer than ten atoms. The optical permittivity is from r²SCAN in VASP.", "check_against_measurements": {"summary": "This method failed its check, against internal photoemission from one group on 12 channels and photoemission from seven groups on silicon. Between channels, a change in the insulator's conduction edge over the channel's valence edge was 0.68 eV off (root mean square), where 0.5 was allowed and predicting no change gives 0.70. A change of insulator was 0.69 eV off for electrons, against 0.64, and 0.87 for holes, against 0.92. Without silica, both were about twice as far off as predicting no change. Against internal photoemission, the conduction edges of insulators other than silica lay 0.5 eV too low on silicon, on average, and 0.5 eV too high on germanium. Barriers for holes were 0.7 eV too high on average, and Al₂O₃'s and HfO₂'s on silicon 0.9 to 2.3 eV too high. Nine of the alloy channels weren't compared, SiGe among them. The channel's gap, which the barrier for electrons subtracts, is unchecked, as are the density, the permittivity and the bonds.", "properties": {}}, "caveats": ["By our own rule, a cell is partly crystallised if its cations' strongest Bragg peak is over half a perfect crystal's. Glassy ones have 0.15 to 0.4 of it, and some lie between.", "The hybrid's gaps of these glasses can miss those of real films by about 2 eV either way. Silica's is 9.9 eV against a measured 8.9 (Afanas'ev and Stesmans, 2000)."], "quench_ps": 14.7, "partly_crystallised": false, "density_g_cm3": 8.749, "optical_permittivity_zz": 4.365, "gap_ev": {"r2scan": 4.011, "hse06": 5.357, "dielectric_dependent_pbe0": 5.914, "dielectric_dependent_pbe0_with_vibrations": 5.772}, "cations": {"Hf": {"anions_around": 6.733, "median_bond_angstrom": 2.109}, "Ti": {"anions_around": 5.667, "median_bond_angstrom": 1.922}}, "largest_force_left_ev_angstrom": 0.031, "structure_from_learned_potential": {"lattice_angstrom": [[10.785, 0.0, 0.0], [0.0, 10.785, 0.0], [0.0, 0.0, 10.785]], "sites_fractional": [["O", 0.5412, 0.096, 0.9837], ["Hf", 0.2294, 0.1703, 0.6623], ["Hf", 0.5238, 0.0975, 0.1778], ["Hf", 0.734, 0.0412, 0.9891], ["O", 0.0517, 0.1591, 0.7637], ["O", 0.4169, 0.3513, 0.0095], ["O", 0.7716, 0.0563, 0.8026], ["Hf", 0.9192, 0.5756, 0.322], ["Hf", 0.0051, 0.8414, 0.9894], ["Ti", 0.2721, 0.9032, 0.7645], ["O", 0.9662, 0.2472, 0.5394], ["O", 0.0789, 0.949, 0.3774], ["Hf", 0.4455, 0.6731, 0.7057], ["Hf", 0.438, 0.5359, 0.0273], ["O", 0.8297, 0.4343, 0.2261], ["O", 0.5782, 0.2856, 0.7944], ["O", 0.8761, 0.8368, 0.842], ["O", 0.6658, 0.454, 0.4886], ["Hf", 0.5649, 0.3309, 0.6079], ["O", 0.2846, 0.843, 0.3116], ["Hf", 0.0723, 0.1894, 0.9495], ["Hf", 0.2326, 0.6675, 0.2193], ["O", 0.421, 0.2455, 0.2209], ["O", 0.0654, 0.5667, 0.1995], ["O", 0.0317, 0.6561, 0.9188], ["O", 0.7408, 0.9137, 0.3697], ["O", 0.2502, 0.1958, 0.9975], ["O", 0.3755, 0.9769, 0.1229], ["O", 0.0883, 0.0124, 0.0289], ["Hf", 0.7136, 0.5452, 0.108], ["O", 0.3339, 0.5393, 0.6192], ["O", 0.619, 0.9365, 0.1498], ["Hf", 0.7533, 0.8059, 0.206], ["O", 0.8384, 0.345, 0.7242], ["O", 0.6228, 0.7261, 0.7415], ["O", 0.6162, 0.513, 0.9465], ["O", 0.4041, 0.8189, 0.8513], ["Hf", 0.4897, 0.8464, 0.0246], ["O", 0.0507, 0.3176, 0.1086], ["O", 0.8332, 0.4357, 0.9857], ["O", 0.3623, 0.5832, 0.3396], ["O", 0.1631, 0.3673, 0.6061], ["Hf", 0.0719, 0.2455, 0.3787], ["O", 0.8515, 0.917, 0.0817], ["O", 0.1221, 0.849, 0.8235], ["O", 0.0761, 0.5649, 0.6843], ["Hf", 0.6589, 0.0351, 0.49], ["O", 0.8478, 0.0288, 0.5512], ["O", 0.4468, 0.3855, 0.4523], ["Hf", 0.2045, 0.8416, 0.4815], ["O", 0.6972, 0.1721, 0.1442], ["O", 0.1927, 0.1499, 0.2434], ["Hf", 0.5451, 0.5395, 0.3706], ["O", 0.3198, 0.7867, 0.6301], ["O", 0.8859, 0.1678, 0.9899], ["O", 0.1564, 0.6607, 0.4118], ["O", 0.8634, 0.6601, 0.1075], ["O", 0.3066, 0.3061, 0.7766], ["O", 0.2365, 0.3557, 0.3349], ["Hf", 0.0069, 0.5095, 0.0261], ["O", 0.1269, 0.8011, 0.1294], ["O", 0.2142, 0.9834, 0.6169], ["O", 0.8268, 0.5769, 0.7572], ["O", 0.6406, 0.892, 0.9094], ["O", 0.0343, 0.4362, 0.4128], ["Hf", 0.265, 0.3146, 0.1381], ["Hf", 0.4321, 0.2137, 0.8851], ["Hf", 0.1964, 0.9702, 0.1949], ["Ti", 0.7295, 0.453, 0.8261], ["O", 0.3776, 0.7087, 0.0923], ["Hf", 0.8659, 0.1627, 0.6799], ["O", 0.6077, 0.9463, 0.6341], ["O", 0.3235, 0.0665, 0.803], ["Hf", 0.2401, 0.5005, 0.4618], ["O", 0.5422, 0.6649, 0.52], ["Hf", 0.9734, 0.722, 0.7309], ["O", 0.6207, 0.7151, 0.0884], ["Hf", 0.7096, 0.6198, 0.5946], ["O", 0.2088, 0.1614, 0.4763], ["O", 0.711, 0.6323, 0.303], ["Hf", 0.2227, 0.4691, 0.768], ["O", 0.9132, 0.7621, 0.3186], ["O", 0.8794, 0.5711, 0.512], ["O", 0.6039, 0.4977, 0.7055], ["O", 0.5153, 0.0861, 0.3719], ["O", 0.9271, 0.1758, 0.2919], ["O", 0.547, 0.4898, 0.1855], ["Hf", 0.9706, 0.4299, 0.5992], ["O", 0.0948, 0.4007, 0.8931], ["O", 0.2643, 0.5027, 0.1062], ["O", 0.6925, 0.2029, 0.5695], ["Hf", 0.9192, 0.8839, 0.4582], ["Hf", 0.3713, 0.2203, 0.4045], ["Hf", 0.861, 0.2636, 0.1531], ["O", 0.3651, 0.5691, 0.8508], ["O", 0.8154, 0.7847, 0.6133], ["O", 0.4192, 0.1987, 0.5884], ["O", 0.0438, 0.8045, 0.5761], ["Ti", 0.7115, 0.8749, 0.7534]]}, "structure_after_r2scan": {"lattice_angstrom": [[10.497, -0.138, -0.006], [-0.138, 11.012, 0.059], [-0.006, 0.059, 10.763]], "sites_fractional": [["O", 0.5415, 0.1003, 0.9827], ["Hf", 0.2336, 0.1689, 0.6604], ["Hf", 0.5187, 0.0942, 0.1799], ["Hf", 0.7331, 0.0429, 0.9909], ["O", 0.0555, 0.157, 0.7646], ["O", 0.4169, 0.3602, 0.0055], ["O", 0.7824, 0.0455, 0.8044], ["Hf", 0.9218, 0.582, 0.3274], ["Hf", 0.9943, 0.8276, 0.996], ["Ti", 0.2722, 0.907, 0.7643], ["O", 0.9588, 0.2547, 0.5393], ["O", 0.0797, 0.9479, 0.3773], ["Hf", 0.4439, 0.678, 0.7029], ["Hf", 0.4386, 0.5421, 0.028], ["O", 0.8311, 0.4421, 0.2277], ["O", 0.5983, 0.2932, 0.8062], ["O", 0.8705, 0.8188, 0.844], ["O", 0.6685, 0.4494, 0.491], ["Hf", 0.5628, 0.3297, 0.6076], ["O", 0.2875, 0.8425, 0.3113], ["Hf", 0.0714, 0.1762, 0.9514], ["Hf", 0.2305, 0.6725, 0.2201], ["O", 0.4282, 0.2482, 0.2172], ["O", 0.0628, 0.5706, 0.1975], ["O", 0.0354, 0.6502, 0.9196], ["O", 0.7326, 0.9126, 0.3734], ["O", 0.2562, 0.1962, 0.996], ["O", 0.3692, 0.9762, 0.1199], ["O", 0.0829, 0.0092, 0.0318], ["Hf", 0.7227, 0.5542, 0.1052], ["O", 0.3343, 0.5465, 0.613], ["O", 0.6148, 0.938, 0.1485], ["Hf", 0.7474, 0.8098, 0.208], ["O", 0.8415, 0.338, 0.7313], ["O", 0.6252, 0.7197, 0.7472], ["O", 0.6205, 0.5157, 0.947], ["O", 0.4013, 0.821, 0.8501], ["Hf", 0.4833, 0.8474, 0.0254], ["O", 0.0567, 0.3131, 0.1075], ["O", 0.8426, 0.4377, 0.9917], ["O", 0.3615, 0.5809, 0.3346], ["O", 0.163, 0.3666, 0.6069], ["Hf", 0.0648, 0.2541, 0.3807], ["O", 0.848, 0.9208, 0.0822], ["O", 0.1202, 0.8485, 0.8257], ["O", 0.084, 0.5631, 0.6853], ["Hf", 0.6524, 0.0327, 0.4933], ["O", 0.8477, 0.0303, 0.549], ["O", 0.4421, 0.384, 0.4535], ["Hf", 0.2068, 0.8417, 0.482], ["O", 0.6955, 0.1712, 0.1476], ["O", 0.2014, 0.1493, 0.2467], ["Hf", 0.5465, 0.5361, 0.37], ["O", 0.3206, 0.792, 0.6295], ["O", 0.8817, 0.1752, 0.9889], ["O", 0.153, 0.6608, 0.411], ["O", 0.8622, 0.684, 0.0999], ["O", 0.3343, 0.3098, 0.7588], ["O", 0.2341, 0.357, 0.3298], ["Hf", 0.0306, 0.4998, 0.0214], ["O", 0.1224, 0.8029, 0.134], ["O", 0.2207, 0.986, 0.6132], ["O", 0.8339, 0.563, 0.748], ["O", 0.6369, 0.8944, 0.9105], ["O", 0.0345, 0.4408, 0.417], ["Hf", 0.2667, 0.3163, 0.1363], ["Hf", 0.4306, 0.2174, 0.8923], ["Hf", 0.1883, 0.9706, 0.2006], ["Ti", 0.7174, 0.4365, 0.8285], ["O", 0.3687, 0.7081, 0.0875], ["Hf", 0.8645, 0.1628, 0.6789], ["O", 0.6043, 0.9392, 0.636], ["O", 0.3231, 0.07, 0.8055], ["Hf", 0.2357, 0.5004, 0.4592], ["O", 0.5452, 0.6605, 0.5174], ["Hf", 0.9778, 0.7137, 0.7328], ["O", 0.612, 0.7164, 0.0891], ["Hf", 0.7121, 0.617, 0.5998], ["O", 0.1994, 0.1661, 0.4774], ["O", 0.7132, 0.6316, 0.3], ["Hf", 0.2339, 0.4631, 0.7622], ["O", 0.9101, 0.7656, 0.3222], ["O", 0.8832, 0.5759, 0.5141], ["O", 0.5987, 0.4931, 0.706], ["O", 0.5074, 0.0816, 0.3709], ["O", 0.9215, 0.1854, 0.2875], ["O", 0.5481, 0.4932, 0.183], ["Hf", 0.9652, 0.4339, 0.6072], ["O", 0.1081, 0.3938, 0.8887], ["O", 0.2542, 0.5015, 0.0968], ["O", 0.6874, 0.1985, 0.575], ["Hf", 0.9137, 0.8825, 0.4634], ["Hf", 0.3666, 0.2189, 0.3979], ["Hf", 0.8549, 0.2747, 0.1487], ["O", 0.3694, 0.5722, 0.8482], ["O", 0.8146, 0.7835, 0.6139], ["O", 0.4226, 0.1904, 0.5798], ["O", 0.0454, 0.8028, 0.5778], ["Ti", 0.7128, 0.8709, 0.7579]]}, "run_times": ["r²SCAN and HSE06 on the channel's crystal in our DFT code (8 atoms): 227 s on 16 vCPUs (AMD EPYC).", "melt, quench and vibrations of the glass with PET-MAD, 6 runs (99 atoms): 1,401 to 1,451 s each on 4 vCPUs (AMD EPYC).", "r²SCAN relaxation of the glass in our DFT code, 6 runs (99 atoms): 182 to 562 s each on 16 vCPUs (AMD EPYC).", "levels of the glass in our DFT code, once with HSE06 and twice with dielectric-dependent PBE0, 6 runs (99 atoms): 435 to 839 s each on 16 vCPUs (AMD EPYC, Intel Xeon).", "melt and quench of the insulator on the channel with PET-MAD, 10 runs (224 atoms): 720 to 3,553 s each on 16 vCPUs (AMD EPYC, Intel Xeon).", "r²SCAN relaxation of the stack in our DFT code, 10 runs (224 atoms): 289 to 1,115 s each on 16 vCPUs (AMD EPYC, Intel Xeon)."]}